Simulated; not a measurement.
{"formula": "Re2O4Cl5", "space_group": "P1", "property": "band gap and magnetic moments under pressure", "method": {"name": "r²SCAN+rVV10, from cells of slightly less and more volume with the shape and atoms relaxed, at 0 K", "program": "dft", "known_error": "In our tests of r²SCAN on nine mostly stiff crystals without moments, the gap's dE/d ln V was on average 1.0 eV from the measured one and its dE/dP 7 meV per GPa, though a soft crystal's error per GPa can be many times that, and those tests say nothing of a magnet's slopes."}, "notes": ["Its molecules, chains or layers are only weakly bound to one another, so the modulus, and any slope per GPa, is rough.", "The slopes leave out spin–orbit coupling, which can change them.", "The remaining notes are on the crystal's structure and ground state.", "r²SCAN+rVV10 can choose the wrong magnetic order, or give one to a crystal that really has none."], "caution": "Some of these results are doubtful; see the notes after them.", "values": {"gap_slope_with_pressure_meV_per_GPa": -36.2, "gap_slope_with_log_volume_eV": 0.46, "least_direct_gap_slope_with_log_volume_eV": 0.69, "log_moment_slope_with_log_volume": 0.02, "hydrostatic_bulk_modulus_GPa": 12.6}, "structure": {"cell": {"a": 5.776, "b": 5.838, "c": 7.603, "alpha": 70.55, "beta": 80.14, "gamma": 86.19}, "sites": [["Re", "1a", 0, 0, 0], ["Re", "1a", 0.3357, 0.4797, 0.5611], ["O", "1a", 0.0886, 0.5588, 0.4629], ["O", "1a", 0.2623, 0.299, 0.7935], ["O", "1a", 0.4683, 0.7333, 0.5523], ["O", "1a", 0.814, 0.7908, 0.1465], ["Cl", "1a", 0.1292, 0.1473, 0.209], ["Cl", "1a", 0.3409, 0.7778, 0.9923], ["Cl", "1a", 0.5779, 0.2847, 0.4046], ["Cl", "1a", 0.7539, 0.3314, 0.9267], ["Cl", "1a", 0.9595, 0.9533, 0.7173]], "relaxed_in": "r²SCAN+rVV10", "starting_structure": "a calculated one from the Materials Project"}, "ground_state": {"method": "r²SCAN+rVV10", "program": "dft", "energy_above_hull_meV_per_atom": 6, "band_gap_eV": 1.21, "band_gap_with_spin_orbit_eV": 1.16, "magnetic_order": "ferromagnetic", "kind_of_order_is_decided_in_this_method": false}, "notes_on_the_results": {"notes": ["With 2% less and more volume (steps of 0.02 in ln V), and the shape and atoms relaxed, in the same magnetic order, the pressure changes by +0.28 and −0.23 GPa, which is a bulk modulus of 12.6 GPa. Each 1% of volume changes a by 0.41%, b by 0.35% and c by 0.31%, and the angles too.", "The r²SCAN+rVV10 gap changes by −9 meV when squeezed and by +9 meV when stretched, so dE/d ln V is 0.46 eV and dE/dP is −36.2 meV per GPa.", "The least direct gap changes by −15 meV when squeezed and by +13 meV when stretched, so its dE/d ln V is 0.69 eV and its dE/dP is −54.5 meV per GPa.", "The integral of the spin density's size, which is 0.11 μB per atom, changes by −0.04% when squeezed and by +0.04% when stretched, so d ln m/d ln V is 0.02. The net moment doesn't change.", "A slope of under 1 eV in the volume is within the method's error, so even its sign is unsure.", "The remaining notes are on the crystal's structure and ground state.", "The magnetic order is undecided, since the lowest states are too close to rank with confidence.", "The gap depends on the order: in r²SCAN+rVV10 and on the same k-points, another state, with opposed spins and no net moment, has a gap that is 0.06 eV wider.", "Where a spin is spread over several atoms, as here, the gap in r²SCAN+rVV10 was typically about half of HSE06's in our tests."]}, "run_times": {"this_property": ["r²SCAN+rVV10 relaxation in a fixed cell, 11 runs (11 atoms, 196 k-points, spin-polarised): from 28 s (3 steps) to 2.4 min (7 steps) on 16 vCPUs, summing to 14 min.", "r²SCAN+rVV10 single point with band energies, 3 runs (11 atoms, 196 k-points, spin-polarised): from 49 s (bands at 80 k-points) to 76 s (bands at 76 k-points) on 16 vCPUs (Intel Xeon), summing to 3.2 min.", "Together these used 4.5 vCPU-hours."]}}